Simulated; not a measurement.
{"formula": "CuFeTeO6", "space_group": "P4_2nm", "property": "refractive index and optical absorption", "method": {"name": "r²SCAN+U by independent particles, moved to HSE06's gap, without excitons, local fields, phonons or spin–orbit coupling", "program": "dft", "known_error": "We have no test on magnets, and in our tests on 54 other crystals with direct gaps over 1.2 eV, it missed the refractive index measured below the gap by 3% on average."}, "notes": ["HSE06 can hold up moments and open a false gap in a compound that is really a metal, as many with one d electron or a mixed valence are.", "The onsets share the error of HSE06's gap. In our tests on 44 magnetic insulators of 3d metals, HSE06 missed the measured gap, mostly an edge of absorption, by 0.7 eV on average, and was usually too wide.", "The remaining notes are on the crystal's structure and ground state.", "r²SCAN binds monovalent Cu in oxides too weakly against divalent Cu and the metal, by about 0.1 eV for each Cu atom in our test against measurement. So it makes Cu₂O unstable against CuO and Cu, though the real one is stable.", "r²SCAN+U can choose the wrong magnetic order, or give one to a crystal that really has none."], "caution": "Some of these results are doubtful; see the notes after them.", "values": {"refractive_index_at_long_wavelengths": 2.66, "electronic_permittivity": 7.09, "refractive_index_at_589_nm": 3.03, "refractive_index_at_589_nm_by_polarisation": {"across c": 2.88, "along c": 3.42}, "birefringence_at_long_wavelengths": 0.069, "birefringence_at_589_nm": 0.536, "abbe_number": null, "onset_of_direct_absorption_at_1_per_μm_eV": 1.78, "onset_above_band_gap_eV": 0.16, "onset_of_direct_absorption_at_10_per_μm_eV": 1.82, "direct_absorption_at_589_nm_per_μm": 15, "efficiency_of_an_ideal_solar_cell_0.5_μm_thick_by_direct_absorption_percent": 24.6}, "structure": {"cell": {"a": 4.572, "c": 9.062}, "sites": [["Cu", "2a", 0, 0, 0], ["Fe", "2a", 0, 0, 0.3312], ["Te", "2a", 0, 0, 0.666], ["O", "4c", 0.1938, 0.1938, 0.5034], ["O", "4c", 0.1919, 0.1919, 0.8294], ["O", "4c", 0.2005, 0.2005, 0.1662]], "relaxed_in": "r²SCAN+U (U = 2.5 eV on Fe)", "starting_structure": "a calculated one from the Alexandria database"}, "ground_state": {"method": "r²SCAN+U", "program": "dft", "energy_above_hull_meV_per_atom": 2, "magnetic_order": "ferrimagnetic"}, "notes_on_the_results": {"notes": ["Every transition is moved up by 1.14 eV, which makes the least direct gap 1.70 eV, as in HSE06. The band gap in HSE06 is 1.63 eV, and without phonons nothing is absorbed between the two.", "The transition across r²SCAN+U's least direct gap, at Γ, is forbidden or nearly so: its Kane energy 2|p|²/m is under 0.01 eV. The first transition at that point whose mean Kane energy is 1 eV or more lies 0.35 eV higher.", "Some polarisation reaches 1 per μm at 1.78 eV, and at 1.95 eV all of them do, a spread of 0.17 eV. By axis, it is first reached at 1.78 eV across c and 1.95 eV along c.", "Up to 9 eV, the mean ε₂, smoothed, has peaks of 9.6 at 2.6 eV and 5.1 at 4.7 eV.", "Light of 589 nm lies above the direct gap, so the index there is the real part of a complex one, which we haven't tested and which can change fast with the wavelength. The mean index rises by 0.1504 from 656 to 486 nm, for an Abbe number of 13.5, which doesn't count, since the crystal absorbs at or near those wavelengths.", "Sunlight (AM1.5G) offers 24.7 mA/cm² above the band gap of 1.63 eV, of which a film 500 nm thick on a mirror, with no reflection at its front, absorbs 20.2 by direct transitions. With only the radiative loss of a perfect absorber with that gap, a film's efficiency would be 24.6%. That is as uncertain as the absorption near the edge.", "The shift exceeds the gap that it corrects, so the strength of the absorption near the edge is uncertain. Where that absorption is strong, the index is uncertain too, even at long wavelengths. In a magnet one shift for all transitions is crude, and those within an ion's own shell, which colour many such crystals, are missing. If p, d or f levels of Te form a band edge, spin–orbit coupling mixes them, which can brighten a weak or forbidden transition, though not one that parity forbids, and can shrink the spread between polarisations.", "The remaining notes are on the crystal's structure and ground state.", "The crystal has moments on Cu, which has no U, and in our tests on such compounds the gap in r²SCAN+U was typically a third of HSE06's."]}, "run_times": {"this_property": ["HSE06 single point with band energies, 2 runs (18 atoms, 75 k-points, spin-polarised): 68 s (bands at 1 k-point) and 86 s (bands at 6 k-points) on 16 vCPUs (AMD EPYC).", "r²SCAN+U single point with independent-particle optics, 2 runs (18 atoms, 192 k-points, spin-polarised): 2.0 min (1 k-point for the optics, 33 empty bands) and 62 min (56 empty bands) on 4 vCPUs (AMD EPYC).", "Together these used 4.9 vCPU-hours."]}}